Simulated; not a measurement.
{"molecule": "CFBr", "what": "The cross section and rate for the ionisation of bromofluoromethylene by electrons, with its polarisability, in the gas", "formula": "CBrF", "about": "Each species is calculated as one molecule in vacuum, in its lowest form found. Molecules are chosen to fill series, and some have never been made.", "series": ["The ions of MFBr, in the gas", "The ions of CBrX, in the gas", "The ions of CFX, in the gas", "The ions of CHₙFBr, in the gas", "The ions of CFₙBr, in the gas", "The ions of CF₂₋ₙBrₙ, in the gas", "The ions of CFClₙBr, in the gas", "The ions of CFBrₙ, in the gas", "The ions of CFBrIₙ, in the gas"], "method": {"structure": "The lowest form found of the neutral, a singlet, from starts that the learned potential OrbMol-v2 proposed. It was relaxed in ωB97X-D3(BJ), in PySCF.", "cross_section": "The binary-encounter-Bethe (BEB) model of Kim and Rudd (Phys. Rev. A 50, 3954), a formula with no fitted constant, on the binding and kinetic energies of Hartree–Fock orbitals from PySCF 2.15.1. Those are in def2-TZVP. The level with the largest share (90%) of the orbital that ωB97X-D3(BJ)'s ion lacks is moved to ωB97M-V's vertical ionisation energy, as is any that lies above that, and the others keep Hartree–Fock's energies, which are often too deep. The rates depend strongly on those levels, so they're rougher than the peak. It's the total over all the ions that a collision gives, but leaves out excitation followed by autoionisation. Orbitals of like energies are listed together. Atoms beyond Ne have that basis uncontracted, and SBKJC core potentials, after Huo and Kim (Chem. Phys. Lett. 319, 576). Ionisation from those cores is left out.", "on_G₀W₀'s_levels": "The same sum, on ωB97X-D3(BJ)'s orbitals in that basis, with their binding energies from PySCF's G₀W₀ (density-fitted, by analytic continuation), and with no level moved. Each estimates a band of the photoelectron spectrum, without spin–orbit coupling, though beyond about 20 eV a real band often breaks up into satellites. Levels that DFT puts deeper than 40 eV only keep DFT's energies, and are marked so. A level's make-up is Löwdin's, in the free atoms' orbitals.", "dipole_and_polarisability": "ωB97M-V without its VV10 term, in PySCF, with all electrons in x2c-TZVPPall and diffuse functions. The polarisability is the electronic part alone, from the dipole in small static fields."}, "checks_against_measurements": ["On 13 measured peak cross sections of main-group molecules (etchants, CO2 and halides of Si, Ga, Ge and Sn), BEB on Hartree–Fock's levels is off by a mean of 1.54 Å² (20.6%), and it misses the limits that were set beforehand (20% in values, 50% in their differences, and 85% of those with the right sign). Its mean signed error is -9.8%, and its largest is 3.71 Å². Its differences between related molecules are 38% off, and 10 of the 11 that are clearly not zero have the right sign. On those 13, BEB on G₀W₀'s levels is off by 22.7%, and misses the limits too. On 7 more (alcohols, oxides of nitrogen and C2H2), which are too few to judge, the two are off by 12.5% and 20.6%, or 16.1% and 19.5% with a rough value for SiMe4.", "The rates, and the cross sections away from the peak, aren't checked.", "On 240 measured photoelectron bands up to 20 eV, of 50 small closed-shell molecules with no metal (matched in order), G₀W₀ is off by a mean of 0.24 eV (1.6%) and at most 1.0 eV, which passes the limit of 3% that was set beforehand. On 58 measured first bands of closed shells, many with heavy atoms, G₀W₀ is off by a mean of 0.15 eV (1.3%) and at most 0.5 eV, which passes the limit of 3% that was set beforehand. Radicals' aren't checked.", "On 16 measured polarisabilities (of hydrides, halides, three metallocenes and OsO4), ωB97M-V is off by a mean of 0.31 Å³ (3.6%), which passes the limit of 6% that was set beforehand, as do its trends. Its mean signed error is -2.2%, and its largest is 0.93 Å³. Its differences between related molecules are 11% off, and 23 of the 23 that are clearly not zero have the right sign."], "vertical_ionisation_energy_eV": {"ωB97M-V": 10.55, "PBE0-D3(BJ)": 10.41, "r²SCAN-D4": 10.3, "B2GP-PLYP-D3(BJ)": 10.47, "CCSD(T)": 10.56}, "Hartree–Fock_orbitals_[binding_eV,kinetic_eV,electrons]": [[11.2, 33.2, 2, "moved to the ionisation energy"], [12.3, 19.7, 2], [12.4, 28.1, 2], [17.9, 42.7, 2], [20.6, 79.2, 2], [21.2, 78.4, 2], [25.0, 70.9, 2], [29.9, 22.0, 2], [47.0, 100.6, 2], [311.4, 436.7, 2], [718.2, 1013.4, 2]], "BEB_cross_section_Å²": {"12 eV": 0.166, "15 eV": 0.995, "20 eV": 2.29, "30 eV": 4.2, "50 eV": 5.89, "70 eV": 6.3, "100 eV": 6.19, "200 eV": 5.01, "500 eV": 3.0, "1000 eV": 1.83}, "its_peak": {"eV": 78, "Å²": 6.32}, "BEB_rate_coefficient_for_Maxwellian_electrons_m³_per_s": {"kT = 2 eV": {"value": 1.4e-16, "with_the_methods'_highest_and_lowest_ionisation_energies": [1.4e-16, 1.5e-16]}, "kT = 3 eV": {"value": 1.2e-15, "with_the_methods'_highest_and_lowest_ionisation_energies": [1.2e-15, 1.3e-15]}, "kT = 5 eV": {"value": 8.2e-15, "with_the_methods'_highest_and_lowest_ionisation_energies": [8.2e-15, 8.5e-15]}, "kT = 10 eV": {"value": 4.3e-14, "with_the_methods'_highest_and_lowest_ionisation_energies": [4.3e-14, 4.4e-14]}}, "on_G₀W₀'s_levels": {"G₀W₀_levels_[binding_eV,kinetic_eV,electrons,make-up]": [[10.6, 39.6, 2, "36% Br 4p, 31% C 2p"], [11.9, 27.3, 2, "83% Br 4p"], [12.0, 22.0, 2, "88% Br 4p"], [16.5, 47.4, 2, "30% Br 4p, 24% C 2s"], [18.5, 74.9, 4, "80% F 2p"], [22.4, 74.2, 2, "58% F 2p"], [25.9, 20.6, 2, "72% Br 4s"], [40.3, 100.5, 2, "76% F 2s"], [284.8, 435.9, 2, "100% C 1s", "DFT's"], [676.5, 1012.8, 2, "100% F 1s", "DFT's"]], "BEB_cross_section_Å²": {"12 eV": 0.155, "15 eV": 1.06, "20 eV": 2.45, "30 eV": 4.58, "50 eV": 6.39, "70 eV": 6.83, "100 eV": 6.71, "200 eV": 5.42, "500 eV": 3.24, "1000 eV": 1.98}, "its_peak": {"eV": 77, "Å²": 6.85}, "BEB_rate_coefficient_for_Maxwellian_electrons_m³_per_s": {"kT = 2 eV": 1.4e-16, "kT = 3 eV": 1.3e-15, "kT = 5 eV": 8.8e-15, "kT = 10 eV": 4.6e-14}, "agreement": "Its first level, at 10.60 eV, is within 1% of ωB97M-V's vertical ionisation energy without its spin–orbit shift. Its peak is 8% above that on Hartree–Fock's levels, and its rate at kT = 3 eV is 7% above theirs."}, "in_ωB97M-V": {"dipole_moment_D": 0.69, "mean_polarisability_Å³": 5.68}, "atoms_in_ωB97X-D3(BJ)_Å": "C 0.000 0.000 0.000; F 0.747 0.179 -1.038; Br 0.950 -1.195 1.158", "run_times": ["ωB97X-D3(BJ) relaxations of a neutral species, with its vibrations, and its single points in four functionals and with spin–orbit coupling, and its ions at that structure, its Hartree–Fock orbitals and its dipole in small fields, in PySCF (3 atoms): 109 s on 4 vCPUs (AMD EPYC).", "a repeat of a neutral's Hartree–Fock orbitals, in PySCF (3 atoms): 6 s on 16 vCPUs (AMD EPYC).", "ωB97X-D3(BJ) single points of a neutral and its cation, with the neutral's Hartree–Fock orbitals and G0W0 levels, in PySCF (3 atoms): 15 s on 4 vCPUs (AMD EPYC)."]}